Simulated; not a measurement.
{"formula": "Rb2BeSe2", "space_group": "Ibam", "property": "electric field gradients and quadrupole couplings", "method": {"name": "r²SCAN+rVV10", "program": "dft", "known_error": "In our tests on 74 crystals, 83 quadrupole couplings of various elements lay typically 10% from the measured ones, and within 25% four times in five, though small ones can be far off."}, "notes": ["The gradients are for atoms at rest. Vzz is the tensor's principal value of largest size. A coupling is the size of eQVzz/h, for the isotope's tabulated quadrupole moment Q (Stone, IAEA, INDC(NDS)-0833, 2021).", "The remaining notes are on the crystal's structure and ground state.", "The gap in r²SCAN+rVV10 is typically 20 to 30% too narrow, by our tests."], "caution": "Some of these results are doubtful; see the notes after them.", "values": {"sites": {"Rb": {"Vzz_1e21_V_per_m2": -3.09, "asymmetry": 0.43, "Vzz_axis": "towards a neighbouring Se", "isotope": "87Rb", "quadrupole_coupling_size_MHz": 9.96, "highest_NQR_line_MHz": 5.13}, "Be": {"Vzz_1e21_V_per_m2": -0.057, "asymmetry": 0.87, "isotope": "9Be", "quadrupole_coupling_size_MHz": 0.073, "highest_NQR_line_MHz": 0.041}, "Se": {"Vzz_1e21_V_per_m2": -9.09, "asymmetry": 0.25}}}, "structure": {"cell": {"a": 6.996, "b": 13.397, "c": 6.151}, "sites": [["Rb", "8j", 0.1671, 0.3536, 0], ["Be", "4a", 0, 0, 0.25], ["Se", "8j", 0.1672, 0.0933, 0]], "relaxed_in": "r²SCAN+rVV10", "starting_structure": "a calculated one, made by putting other elements into a structure from the Materials Project or the Crystallography Open Database and relaxing it with the learned potential PET-OMat"}, "ground_state": {"method": "r²SCAN+rVV10", "program": "dft", "energy_above_hull_meV_per_atom": 0, "magnetic_order": "none"}, "notes_on_the_results": {"notes": ["Where the asymmetry is near 1, Vzz's sign and axis say little.", "The remaining notes are on the crystal's structure and ground state.", "Learned potentials relaxed some other structures of this formula and put them higher, and DFT didn't calculate them, so one may still be lower."]}, "run_times": {"this_property": ["r²SCAN+rVV10 single point with electric field gradients (10 atoms, 128 k-points): 13 s on 4 vCPUs (AMD EPYC)."]}}